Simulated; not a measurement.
{"formula": "Na4ScPu3Se8", "space_group": "R-3m", "property": "refractive index and optical absorption", "method": {"name": "r²SCAN+rVV10 by independent particles, moved to HSE06's gap, without excitons, local fields, phonons or spin–orbit coupling", "program": "dft", "known_error": "We have no test on magnets, and in our tests on 54 other crystals with direct gaps over 1.2 eV, it missed the refractive index measured below the gap by 3% on average."}, "notes": ["Spin–orbit coupling, which is left out, splits a partly filled f shell, and may change the gap and this spectrum markedly.", "The onsets share the error of HSE06's gap. We have no test on such magnets, and in our tests on four magnetic dioxides of actinides HSE06 missed the measured gap by 0.3 eV on average.", "Coordinates of k are in the reciprocal axes of the conventional cell.", "The remaining notes are on the crystal's structure and ground state.", "A partly filled 5f shell has several states in r²SCAN, and a calculation can end in one that is up to 0.1 eV per atom above the lowest, with another gap and another ranking of the magnetic orders.", "r²SCAN puts the filled 5f levels of plutonium too high and the empty ones too low, so the real gap may be much wider than r²SCAN's.", "With spin–orbit coupling a gap in r²SCAN+rVV10 is usually too narrow, so it needn't be nearer the real one than the gap without.", "r²SCAN+rVV10 can choose the wrong magnetic order, or give one to a crystal that really has none."], "caution": "Some of these results are doubtful; see the notes after them.", "values": {"refractive_index_at_long_wavelengths": 2.45, "electronic_permittivity": 5.99, "refractive_index_at_589_nm": 2.95, "refractive_index_at_589_nm_by_polarisation": {"across c": 3.18, "along c": 2.42}, "birefringence_at_long_wavelengths": 0.29, "birefringence_at_589_nm": 0.769, "abbe_number": null, "onset_of_direct_absorption_at_1_per_μm_eV": 2.01, "onset_above_band_gap_eV": 0.0, "onset_of_direct_absorption_at_10_per_μm_eV": 2.66, "direct_absorption_at_589_nm_per_μm": 3.3, "efficiency_of_an_ideal_solar_cell_0.5_μm_thick_by_direct_absorption_percent": 22.2}, "structure": {"cell": {"a": 8.296, "c": 20.492}, "sites": [["Na", "3a", 0, 0, 0], ["Na", "9e", 0.5, 0, 0], ["Sc", "3b", 0, 0, 0.5], ["Pu", "9d", 0.5, 0, 0.5], ["Se", "6c", 0, 0, 0.2467], ["Se", "18h", 0.1589, 0.8411, 0.5766]], "relaxed_in": "r²SCAN+rVV10", "starting_structure": "a calculated one from the Alexandria database"}, "ground_state": {"method": "r²SCAN+rVV10", "program": "dft", "energy_above_hull_meV_per_atom": 7, "magnetic_order": "ferromagnetic", "kind_of_order_is_decided_in_this_method": false}, "notes_on_the_results": {"notes": ["Every transition is moved up by 1.26 eV, which makes the least direct gap 2.01 eV, as in HSE06. That is also its band gap. The calculated cell is nearly 4 copies of a smaller one, whose bands it folds together, so the least direct gap here may be an indirect gap of that smaller cell.", "The transition across r²SCAN+rVV10's least direct gap, at a point near k = (0.33, 0, 0.83) in this cell's folded zone, is forbidden or nearly so: its Kane energy 2|p|²/m is under 0.01 eV. The first transition at that point whose mean Kane energy is 1 eV or more lies 1.93 eV higher.", "Some polarisation reaches 1 per μm at 2.01 eV, and at 2.14 eV all of them do, a spread of 0.13 eV. By axis, it is first reached at 2.01 eV across c and 2.14 eV along c.", "Up to 9 eV, the mean ε₂, smoothed by 0.1 eV, has peaks of 4.5 at 2.9 eV, 5.9 at 4.6 eV and 6.0 at 6.6 eV.", "Light of 589 nm lies above the direct gap, so the index there is the real part of a complex one, which we haven't tested and which can change fast with the wavelength. The mean index rises by 0.1855 from 656 to 486 nm, for an Abbe number of 10.6, which doesn't count, since the crystal absorbs at or near those wavelengths.", "Sunlight (AM1.5G) offers 14.3 mA/cm² above the band gap of 2.01 eV, of which a film 500 nm thick on a mirror, with no reflection at its front, absorbs 14.1. With only the radiative loss of a perfect absorber with that gap, a film's efficiency would be 22.2%. That is as uncertain as the absorption near the edge.", "The shift exceeds the gap that it corrects, so the strength of the absorption near the edge is uncertain. Where that absorption is strong, the index is uncertain too, even at long wavelengths. In a magnet one shift for all transitions is crude, and those within an ion's own shell, which colour many such crystals, are missing. With Pu, spin–orbit coupling could lower the edge by anything from almost nothing to about 1.2 eV, and no value from this spectrum is corrected for that. If p, d or f levels of Pu form a band edge, spin–orbit coupling mixes them, which can brighten a weak or forbidden transition, though not one that parity forbids, and can shrink the spread between polarisations. r²SCAN+rVV10 misplaces the f levels of Pu, so the transitions from or to them are unreliable.", "The remaining notes are on the crystal's structure and ground state.", "The ground state's moments on plutonium are the spins alone, without the orbital moments that spin–orbit coupling brings. The real moments on plutonium, and their order, may be quite different, or they may vanish.", "The magnetic order is undecided, since the lowest states are too close to rank with confidence."]}, "run_times": {"this_property": ["HSE06 single point with band energies, 2 runs (16 atoms, 16 k-points, bands at 7 k-points, spin-polarised): 5.9 to 8.7 min each on 16 vCPUs (Intel Xeon).", "PBEsol+U single point, 2 runs (16 atoms, 9 k-points, spin-polarised): 25 to 55 s each on 4 vCPUs (Intel Xeon).", "PBEsol+U search for the lowest filling of the orbitals (16 atoms, 9 k-points, spin-polarised, light settings): 2.2 min on 4 vCPUs (Intel Xeon).", "r²SCAN+rVV10 single point with independent-particle optics, 2 runs (16 atoms, 98 k-points, spin-polarised): 2.1 min (1 k-point for the optics, 66 empty bands) and 11 min (115 empty bands, k·p interpolation between the k-points) on 16 vCPUs (Intel Xeon).", "Together these used 7.5 vCPU-hours."]}}